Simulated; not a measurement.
{"film": "amorphous In–Zn oxide (In:Zn = 2:1)", "defect": "two H in an oxygen vacancy", "method": "Plane-wave PAW DFT in VASP 6.6.1, with the potentials In_d, Ga_d_GW, Zn, O and H, at 450 eV, in a periodic amorphous cell of about 72 metal atoms, made self-consistent at the one k-point (¼, ¼, ¼). Each run begins with a rough one in PBEsol, which in a charged cell gives a BRMIX warning, as it starts from neutral atoms. Every run is a single point at a structure that r²SCAN relaxed in our DFT code, in a cell that a learned potential had quenched. A defect's structure is a minimum from a search about one site. It needn't be the lowest there, nor its charge the stable one. The cell has one defect for about 100 O, and a uniform background cancels any charge. Its O are matched to the perfect film's by the least movement, which also names any vacant site, and a distance from the defect is from the nearest of that site and its H. r²SCAN and LAK are meta-GGAs, and HSE06 is a screened hybrid. A shift is a core electron's binding energy, as XPS sees it, less its element's mean in the perfect cell. An initial-state shift has no hole, and is that of the depth of r²SCAN's 1s level, for the metals too. A shift with the hole comes from the cost in total energy of taking an electron from one atom's O 1s, In 3d, Ga 2p or Zn 2p shell and out of the cell, while the valence electrons relax, without spin, and the atoms and the other core electrons are held. That cost less the 1s level's depth is set against its mean over eight O, or two atoms of that metal, drawn at random from the perfect cell, and the difference is added to the initial-state shift. A defect's cell is aligned with the perfect one on the levels of the half of the atoms that lie furthest from the defect. The atoms described are any hydroxyl's O, the nearest metal to any H on metal and, where electrons are trapped, the nearby metal or pair of metals whose spheres gain most s electrons in r²SCAN. Beside an H, those must also match the metals that hold the electrons in our DFT code. If that leaves no O or no metal, the most changed one is added, which is that within 4 Å whose 1s level the defect moves most, up or down. In, Ga and Zn count as bonded to O within 2.65, 2.35 and 2.5 Å, and to H within 2.45, 2.2 and 2.25, and H to O within 1.3.", "film's_making": "The film is modelled by 8 cubic, periodic and stoichiometric cells of 168 atoms, with no surface and no hydrogen of their own. A learned potential cooled each from a melt, at 30 K/ps from 1,900 to 700 K, at no pressure. Most compositions were cooled more slowly, but those like this one then tend to crystallise. r²SCAN relaxed the cells to zero pressure, though a cube keeps a shear stress of about 1 GPa, and aged them: it put a vacancy (neutral, and +2) or a proton at each O, or a hydride beside each metal atom, relaxed, undid that and relaxed again, and kept any form that was over 0.04 eV lower with no O–O or metal–metal bond. A wider search can still find lower ones. A sputtered or ALD film isn't made so, and its structure may differ.", "known_errors": "An initial-state shift can have the wrong sign beside a defect: in our first 450 or so defects, r²SCAN's hole added 0.4 to 1.0 eV at a hydroxyl, and took 0.3 to 1.0 eV from a metal with trapped electrons, 0.2 ± 0.1 from a hydride's metal and 0.1 ± 0.2 from an O beside a vacancy. Beside a charged defect that was alone, with no free carriers, the shifts would be roughly 0.2 eV higher for each positive charge and lower for each negative one, which can be 100% of them, and that isn't added. The few drawn atoms leave the zero of the shifts with a hole unsure by about 0.04 eV, or 8% of a shift of 0.5 eV. In five defects' cells, a cutoff of 600 eV or four k-points moved r²SCAN's shifts by at most 0.01 eV, or 2% of their mean size. Between gases, such shifts were within about 5% of those of PySCF with all electrons, though each metal had only two or three gases. No larger cell was tried, and no second code has repeated a film.", "lab_check": "Against hydroxyls' measured O 1s shifts in eight crystalline hydroxides and oxyhydroxides, r²SCAN's were 14% (0.16 eV) off on average, mostly too small, which passes our bar of 25%. LAK's and HSE06's were 12% off. In amorphous InGaZnO₄, ZnGa₂O₄ and ZnAl₂O₄, seven separations of O 1s from a metal's line, less the same in that metal's own oxide, were 92% (0.23 eV) off in r²SCAN, which misses that bar, though the sources themselves scatter by 0.1 to 0.3 eV. The shifts of metal–metal bonds in GaSe and InSe had the right sign and were 33% too small, but are too few for a test. No shift at a vacancy or a hydride was checked.", "series": "XPS shifts: pairs of H in oxygen vacancies in amorphous In–Zn oxide (In:Zn = 2:1)", "cell": {"name": "cell 3, site 109", "atoms_with_no_defect": "In48 Zn24 O96", "side_Å": 13.03, "film's_density_g/cm³": 6.48}, "charge": "0", "hydrogen_is": "two H on metals", "metals_about_the_vacant_site_in_the_perfect_film": "In4", "atoms_within_4_Å_of_the_defect_or_described_below,_by_their_numbers_in_this_cell,_xyz_in_Å": "the vacant site: 2.09 0.11 -1.14; H 167: 0.00 0.00 0.00; H 168: 2.23 0.22 -1.09; In 24: 0.55 -0.17 -1.80; In 8: -1.35 1.09 0.56; In 42: 3.26 0.29 0.94; In 38: 3.32 -1.59 -2.29; O 106: 4.02 1.86 -0.21; In 25: 3.78 2.00 -2.21; O 131: 1.51 -1.18 -3.37; O 162: -0.49 -2.02 -1.65; O 151: 4.18 -1.47 -0.29; O 157: -2.45 -0.72 1.20; O 99: -0.35 0.20 2.88; O 140: 4.68 0.03 -2.64; O 135: -0.31 2.89 0.00; In 20: -2.18 -2.07 -0.35; O 105: -2.68 0.93 -1.13; O 73: 2.22 -1.41 1.61; O 102: -0.23 1.51 -2.78; O 159: 2.62 1.39 -4.05; O 95: 2.07 1.73 1.98; O 79: 2.46 -3.39 -1.32; O 123: 2.36 3.60 -2.39; Zn 48: 1.20 -1.30 3.17; Zn 67: 0.38 3.26 -1.96; In 4: 3.08 -3.00 0.62; O 120: -1.12 -3.59 0.58; In 31: -1.68 -1.50 3.08; O 158: -2.48 2.19 1.98; Zn 65: 0.69 1.40 -4.54", "about_this_form": ["The film doesn't go back once this defect is undone, so its changes include a lasting rearrangement."], "atoms": [{"line": "O 1s of atom 162", "is": "the most changed O within 4 Å", "neighbours_(and_how_many_O_each_metal_has)": "In at 2.12 Å (6 O), In at 2.12 Å (3 O), In at 2.13 Å (5 O), In at 2.42 Å (6 O)", "from_the_defect_Å": 2.65, "in_the_perfect_film": "In at 2.05 Å (6 O), In at 2.09 Å (5 O), In at 2.13 Å (6 O), In at 2.45 Å (6 O)", "moved_from_there_Å": 0.19, "initial-state_shift_in_r²SCAN_eV": 0.17, "of_which_the_change_from_the_perfect_film_eV": 0.56, "shift_with_the_hole_eV": {"r²SCAN": 0.14, "LAK": 0.16, "HSE06": 0.15}}, {"line": "In 3d of atom 8", "is": "the nearest metal to an H on metal", "neighbours": "O at 2.12, 2.16, 2.16 and 2.20 Å; H at 1.82 Å; nearest metal In at 3.24 Å", "from_the_defect_Å": 1.82, "in_the_perfect_film": "O at 2.08, 2.10, 2.13, 2.25 and 2.28 Å; nearest metal In at 3.09 Å", "moved_from_there_Å": 0.36, "initial-state_shift_in_r²SCAN_eV": 0.25, "of_which_the_change_from_the_perfect_film_eV": -0.12, "shift_with_the_hole_eV": {"r²SCAN": 0.06, "LAK": 0.09, "HSE06": 0.09}}, {"line": "In 3d of atom 24", "is": "the nearest metal to an H on metal", "neighbours": "O at 2.10, 2.10 and 2.12 Å; H at 1.87 and 1.89 Å; nearest metal In at 3.15 Å", "from_the_defect_Å": 1.7, "in_the_perfect_film": "O at 2.09, 2.10, 2.11, 2.13 and 2.24 Å; nearest metal In at 3.12 Å", "moved_from_there_Å": 0.41, "initial-state_shift_in_r²SCAN_eV": 0.51, "of_which_the_change_from_the_perfect_film_eV": 0.75, "shift_with_the_hole_eV": {"r²SCAN": 0.22, "LAK": 0.22, "HSE06": 0.27}}], "other_atoms_within_4_Å": {"columns": "the atom (and its neighbours), its distance from the defect in Å, its initial-state shift in r²SCAN, and the change in that from the perfect film, in eV", "rows": ["In 42 (5 O and 1 H, was 6 O) 2.28 0.29 0.49", "In 38 (5 O and 1 H, was 6 O) 2.40 0.27 0.43", "O 106 (In3) 2.59 0.10 0.38", "In 25 (6 O, was 5 O) 2.61 0.38 0.41", "O 131 (In3) 2.64 -0.36 0.47", "O 151 (In3Zn) 2.70 0.19 0.43", "O 157 (In3Zn) 2.82 0.69 0.20", "O 99 (In3Zn) 2.91 -0.04 0.26", "O 140 (In4) 2.91 0.43 0.32", "O 135 (In3Zn, was In2Zn) 2.91 0.06 0.24", "In 20 (5 O, was 6 O) 3.03 0.17 0.38", "O 105 (In2Zn, was In4) 3.06 -0.26 -0.36", "O 73 (In2Zn) 3.08 0.38 0.34", "O 102 (In2Zn2) 3.17 0.52 0.38", "O 159 (In3Zn) 3.20 -0.14 0.09", "O 95 (In3) 3.35 0.14 0.41", "O 79 (In4) 3.52 0.50 0.19", "O 123 (In3Zn) 3.62 0.26 0.13", "Zn 48 (4 O) 3.63 0.27 0.24", "Zn 67 (4 O) 3.66 0.21 0.31", "In 4 (4 O) 3.70 0.65 0.27", "O 120 (In3Zn) 3.81 -0.13 0.12", "In 31 (5 O) 3.82 0.40 0.07", "O 158 (In3Zn) 3.86 0.47 -0.03", "Zn 65 (4 O) 3.90 -0.31 0.15"]}, "initial-state_shifts_in_r²SCAN_of_the_cell's_95_O": {"mean_change_from_the_perfect_film_of_the_17_within_4_Å_eV": 0.24, "greatest_eV": {"here": 0.74, "at_the_same_sites_in_the_perfect_film": 0.76}, "number_over_+0.8_eV": {"here": 0, "at_the_same_sites_in_the_perfect_film": 0}}, "mean_seconds_for_one_hole_on_16_vCPUs,_with_the_last_two_starting_from_r²SCAN's_orbitals": {"the start in PBEsol": 177, "r²SCAN": 328, "LAK": 431, "HSE06": 1880}, "run_times": ["r²SCAN ground state, with core levels and field gradients, in VASP, 2 runs (168 to 169 atoms): 409 to 779 s each on 16 vCPUs (AMD EPYC, Intel Xeon).", "single points with a core hole in r²SCAN, then LAK, then HSE06, in VASP, 3 runs (169 atoms): 2,127 to 3,193 s each on 16 vCPUs (AMD EPYC, Intel Xeon).", "LAK ground state, with core levels and field gradients, in VASP (169 atoms): 783 s on 16 vCPUs (AMD EPYC).", "HSE06 ground state, with core levels and field gradients, in VASP (169 atoms): 2,034 s on 16 vCPUs (Intel Xeon)."]}